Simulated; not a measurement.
{"formula": "Ag2CdGeSe4", "space_group": "I-42m", "property": "point defect", "of": {"defect": "N on Se's site"}, "method": {"name": "HSE06 supercell at one k-point, with the atoms held where r²SCAN+rVV10 left them after a search in PBEsol, and corrected for its size", "program": "VASP 6.6.1, with our DFT code for the band gap and the permittivities, our DFT code for the step to the valence-band top, and pydefect 0.10.1 for the correction", "known_error": "Only two deep acceptors' levels were checked, which were 0.06 and 0.13 eV deeper than measured. Any check of this hybrid's levels against measurement, here or in the notes, used r²SCAN's step from the supercell's highest filled level to the valence-band top. None was repeated with the hybrid's own step, which is used here. That step is calculated in our DFT code, and is taken to be the same in VASP."}, "notes": ["Charges from +1 to −1 were calculated, in a supercell of 48 atoms whose images lie 11.1 Å apart. There, at one mean-value k-point, away from Γ, VASP relaxed nine defect structures with PBEsol, and then, with r²SCAN+rVV10, the best at each charge that the defect held. A relaxation stops, often at its first step in the second functional, once it is predicted to gain under 4 meV more in the first or 8 meV in the second, and that gain is counted. One that runs out of steps may have up to 50 meV left. The size correction (after Kumagai and Oba) uses a static permittivity of 10.2 to 11.7 by axis, from our DFT code's perturbation theory with r²SCAN. That functional gives this crystal a direct gap of only 0.32 eV, so the permittivity is a rough one, from a coarse k-mesh that avoids the points of high symmetry.", "Only the nearest neighbours are listed, so longer bonds may be left out.", "The remaining notes are on the crystal's structure and ground state.", "r²SCAN+rVV10 puts Cu's and Ag's filled d levels too high, so such a compound's gap is typically 0.6 to 1.1 eV too narrow, and can close."], "values": {"host_band_gap_eV": 0.88, "stable_charges": [0, -1], "transition_levels": [{"charges": "0/-1", "above_valence_band_eV": 0.27, "below_conduction_band_eV": 0.61}]}, "structure": {"cell": {"a": 5.856, "c": 12.126}, "sites": [["Ag", "4d", 0, 0.5, 0.25], ["Cd", "2a", 0, 0, 0], ["Ge", "2b", 0, 0, 0.5], ["Se", "8i", 0.2286, 0.2286, 0.3812]], "relaxed_in": "r²SCAN+rVV10", "starting_structure": "a calculated one, made by putting other elements into a structure from the Materials Project or the Crystallography Open Database and relaxing it with the learned potential PET-OMat"}, "ground_state": {"method": "r²SCAN+rVV10", "program": "our DFT code", "energy_above_hull_meV_per_atom": 21, "magnetic_order": "none"}, "notes_on_the_results": {"notes": ["VASP then ran HSE06 on two of the defect's structures and on the perfect cell, with the atoms held. Those are the states that were stable in r²SCAN or might become so, and the hybrid hasn't tested any other charge. The valence-band top is the perfect cell's highest level, moved by HSE06's own step from its k-point to the true top, and the gap of 0.9 eV is HSE06's by our DFT code. The step from the perfect cell's highest filled level to the valence-band top is 0.25 eV, by two HSE06 runs in our DFT code on r²SCAN+rVV10's structures: the perfect supercell at its one k-point, and the crystal's own cell on a k-mesh. Having only one k-point shifts that level, usually downwards through the exact exchange, and counting the step from it cancels that error.", "As the Fermi level rises through the gap, the defect's charge goes from 0 to −1. (0/−1) lies 0.27 eV above the valence-band top and 0.61 eV below the conduction-band bottom. No positive state was found to be stable in the gap.", "Counting from the valence-band top, the study from r²SCAN+rVV10's energies, in the same gap, has (0/−1) at 0.45 eV.", "At a charge of −1, it has 1 Ge at 1.80 Å, 1 Cd at 2.20 Å and 2 Ag at 2.21 Å, where Se had 1 Ge at 2.38 Å, 2 Ag at 2.62 Å and 1 Cd at 2.67 Å, and lies 0.3 Å off the site. At a charge of 0, with one unpaired electron and 39% of the atoms' spin on one N, it has 1 Ge at 1.84 Å, 2 Ag at 2.18 Å and 1 Cd at 2.25 Å, where Se had 1 Ge at 2.38 Å, 2 Ag at 2.62 Å and 1 Cd at 2.67 Å, and lies 0.4 Å off the site, and 2 Ag atoms have moved 0.7 to 0.8 Å towards the defect's site."]}, "run_times": {"this_property": ["Our DFT code, r²SCAN single point, 2 runs (8 atoms): 10 s (75 k-points) and 18 s (200 k-points) on 4 vCPUs (AMD EPYC).", "Our DFT code, r²SCAN single point with band energies, 3 runs (8 atoms): from 12 s (147 k-points, bands at 3 k-points) to 26 s (147 k-points, bands at 70 k-points) on 4 vCPUs (AMD EPYC), summing to 50 s.", "Our DFT code, HSE06 single point with band energies (8 atoms, 75 k-points, bands at 1 k-point): 52 s on 16 vCPUs (AMD EPYC).", "Our DFT code, HSE06 single point (8 atoms, 75 k-points): 32 s on 16 vCPUs (AMD EPYC).", "Our DFT code, r²SCAN DFPT permittivity and Born charges with their ground state (8 atoms, 75 k-points): 15 min on 4 vCPUs (AMD EPYC).", "Our DFT code, r²SCAN DFPT Γ-point phonons with their ground state (8 atoms, 75 k-points): 15 min on 16 vCPUs (AMD EPYC).", "pydefect, finite-size charge corrections, 13 runs: 2 to 3 s each on 4 vCPUs (AMD EPYC), summing to 31 s.", "Our DFT code, HSE06 single point of the perfect supercell for the step to the valence-band top (48 atoms, 1 k-point): 34 s on 16 vCPUs (Intel Xeon).", "Our DFT code, HSE06 single point with band edges for the step to the valence-band top (8 atoms, 100 k-points): 39 s on 16 vCPUs (Intel Xeon).", "Its runs, timed or not, include those on the perfect crystal, and the semilocal search for the defect's structures."]}}